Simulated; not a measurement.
{"material": "Y on GaN(0001)", "family": "contacts to nitride semiconductors", "design": {"semiconductor": "GaN", "face": "(0001)", "contact": "Y"}, "name": "Y on GaN(0001)", "semiconductor": "GaN", "semiconductor_face": "(0001)", "contact": "Y", "contact_structure": "hcp", "contact_space_group": "P6_3/mmc", "spin": "none, so any magnetic order is left out", "terminating_element": null, "segregated_element": null, "method": "Periodic cells of alternating semiconductor and contact, each with two interfaces and its own orientation of the contact, which takes the strain. The learned potential PET-MAD chose each cell's endings and arrangement. Our DFT code then relaxed all but the semiconductor's middle in r²SCAN (PAW, 480 eV). A barrier joins r²SCAN's Fermi level to the bulk's HSE06 band edges through the electrostatic potential in that middle, with spin–orbit coupling in the valence edge. It is the named face's, and the interface energy is the mean of that face's and the opposite one's. The interface energy is against the bulk semiconductor and the strained contact, whose strain energy is the learned potential's, at the chemical potentials given, which are in the middle of any range that is left free, and against the pure element for any added atoms. That with no reservoir has each cell at the potentials that favour it least, of those that the two crystals allow. A relaxation has settled once its forces are under 0.12 eV/Å and the next step promises under 0.03 eV, or once they are under 0.35 eV/Å and two steps have gained under 0.03 eV.", "check_against_measurements": {"summary": "This method failed its comparison with measurements on such contacts. Against published electron barriers of 13 contacts on GaN and AlN, it was 1.16 eV off (root mean square), though studies of n-type and p-type layers differ by more than that among themselves. Within one study, the difference between two contacts was 1.00 eV off, which is worse than the 0.42 eV of predicting none. AlGaN₂, BN, most compounds and interface energies are unchecked. That comparison came before the search was made to favour stoichiometric faces, and a rerun of most of its cases was still worse than predicting none. The calculated gaps of GaN and AlN are 3.15 and 5.61 eV, against a measured 3.43 (Liu et al., MRS Proceedings) and 6.02 (Physical Review B 82, 075208, 2010). So these values are this method's, and aren't known to be a real contact's.", "properties": {}}, "notes": ["on this polar face the barrier is rough, as the potential's slope in the semiconductor's middle is followed in a straight line to the face", "every interface is clean and at 0 K; the search lets the outer 3 to 4 Å of each crystal mix, which for a reactive metal can take up most or all of the contact, as that may be only 11 Å thick", "the search is short and can miss the lowest arrangement, and the barriers have no image lowering or band bending", "the k-mesh is shifted to leave out the zone's centre, so states at a band's very edge aren't sampled; a negative barrier means that the Fermi level lies in the band, and its size is rough", "VASP supplied the band edges' small steps from the k-mesh to the true extrema, and the spin–orbit shift", "in choosing the cells, any more or less N than a stoichiometric face has was priced at whichever end of the semiconductor's range of chemical potentials favours it least", "the search could add or remove outer atoms, so the element that meets the contact needn't be the one that usually ends this face"], "caution": "Some of these results are doubtful; see the notes after them.", "electron_barrier_eV": 0.81, "hole_barrier_eV": 2.34, "hse06_band_gap_eV": 3.15, "interface_energy_J_per_m2": -3.15, "interface_energy_with_no_reservoir_J_per_m2": -2.41, "values_are": "means over the cells", "cells_without_a_result": 0, "barrier_standard_error_eV": 0.27, "barrier_standard_error_is": "from the 0.27 eV by which such a contact's cells usually scatter", "chemical_potentials_against_the_elements_eV": {"Ga": -0.65, "N": -0.65, "Y": 0.0}, "cells": [{"contact_face": "(0001)", "contact_strains_percent": [-0.1, -0.1], "area_angstrom2": 35.2, "formula": "Ga32N37Y15", "electron_barrier_eV": 0.81, "hole_barrier_eV": 2.34, "interface_energy_J_per_m2": -3.15, "rough_electron_barrier_at_the_opposite_face_eV": 0.44, "depth_of_the_deepest_atom_whose_bonding_differs_from_the_bulks_angstrom": 5.2, "k_mesh": [6, 6, 1], "largest_force_eV_per_angstrom": 0.077, "relaxation_settled": true, "thickest_mixed_layer_angstrom": 1.6, "contact_atoms": 15, "contact_atoms_over_3.6_angstrom_from_the_semiconductors": 3, "structure_from_the_learned_potential": {"lattice_angstrom": [[6.377, 0.0, 0.0], [-3.188, 5.523, 0.0], [-2.351, 0.692, 35.147]], "species": ["Y", "Y", "Y", "N", "N", "Y", "Y", "Y", "N", "N", "N", "N", "Ga", "Ga", "Ga", "Ga", "N", "N", "N", "N", "Ga", "Ga", "Ga", "Ga", "N", "N", "N", "N", "Ga", "Ga", "Ga", "Ga", "N", "N", "N", "N", "Ga", "Ga", "Ga", "Ga", "N", "N", "N", "N", "Ga", "Ga", "Ga", "Ga", "N", "N", "N", "N", "Ga", "Ga", "Ga", "Ga", "N", "N", "N", "N", "Ga", "Ga", "Ga", "Ga", "Ga", "Ga", "Ga", "N", "Ga", "N", "N", "N", "Y", "Y", "Y", "N", "N", "N", "Y", "Y", "Y", "Y", "Y", "Y"], "cartesian_positions_angstrom": [[1.432, 1.596, -15.46], [1.365, 5.362, -15.444], [-1.583, 3.445, -15.434], [-0.689, 5.319, -14.039], [-0.644, 1.622, -13.929], [-2.744, 5.384, -12.882], [3.689, 1.527, -12.73], [0.213, 3.516, -12.567], [4.782, 2.766, -10.863], [3.212, 0.005, -10.828], [1.579, 2.753, -10.79], [0.018, -0.001, -10.671], [1.622, 4.619, -10.052], [-1.572, 4.595, -10.048], [-0.008, 1.817, -10.033], [3.146, 1.864, -9.989], [-1.579, 4.598, -8.119], [1.594, 4.6, -8.118], [-0.004, 1.847, -8.107], [3.189, 1.845, -8.09], [0.005, -0.002, -7.464], [0.008, 5.516, -7.448], [1.584, 2.77, -7.444], [-1.587, 2.767, -7.441], [0.003, -0.001, -5.523], [4.783, 2.762, -5.51], [0.002, 5.523, -5.514], [1.594, 2.762, -5.512], [1.598, 4.604, -4.86], [3.189, 1.842, -4.86], [-1.593, 4.605, -4.86], [0.001, 1.839, -4.86], [1.594, 4.602, -2.917], [3.188, 1.841, -2.917], [-1.594, 4.602, -2.917], [0.0, 1.841, -2.917], [0.0, 0.0, -2.277], [4.783, 2.761, -2.277], [0.0, 5.522, -2.277], [1.594, 2.761, -2.277], [0.0, 0.0, -0.32], [4.783, 2.761, -0.32], [0.0, 5.522, -0.32], [1.594, 2.761, -0.32], [1.594, 4.602, 0.32], [3.188, 1.841, 0.32], [-1.594, 4.602, 0.32], [0.0, 1.841, 0.32], [1.594, 4.602, 2.277], [3.188, 1.841, 2.277], [-1.594, 4.602, 2.277], [0.0, 1.841, 2.277], [0.0, 0.0, 2.917], [4.783, 2.761, 2.917], [0.0, 5.522, 2.917], [1.594, 2.761, 2.917], [0.012, -0.018, 4.902], [4.792, 2.76, 4.863], [0.006, 5.533, 4.898], [1.56, 2.759, 4.869], [1.584, 4.599, 5.52], [3.179, 1.85, 5.526], [-1.564, 4.592, 5.532], [-0.015, 1.815, 5.541], [3.268, -1.098, 8.528], [0.062, 0.075, 8.02], [2.056, 2.469, 7.779], [1.704, 4.47, 7.458], [4.558, 2.393, 7.794], [-1.586, 4.434, 7.492], [0.123, 0.421, 9.896], [3.344, 2.337, 9.573], [-2.103, 4.116, 10.728], [1.295, 2.159, 10.712], [4.452, 0.627, 10.747], [2.301, 4.113, 12.351], [2.28, 0.51, 12.318], [-0.951, 2.303, 12.304], [0.156, 4.149, 13.355], [0.153, 0.464, 13.452], [3.332, 2.312, 13.494], [-2.007, 4.139, 16.722], [4.399, 0.467, 16.74], [1.213, 2.285, 16.733]]}, "structure_relaxed_in_r2scan": {"lattice_angstrom": [[6.377, 0.0, 0.0], [-3.188, 5.523, 0.0], [-2.243, 0.846, 35.006]], "species": ["Y", "Y", "Y", "N", "N", "Y", "Y", "Y", "N", "N", "N", "N", "Ga", "Ga", "Ga", "Ga", "N", "N", "N", "N", "Ga", "Ga", "Ga", "Ga", "N", "N", "N", "N", "Ga", "Ga", "Ga", "Ga", "N", "N", "N", "N", "Ga", "Ga", "Ga", "Ga", "N", "N", "N", "N", "Ga", "Ga", "Ga", "Ga", "N", "N", "N", "N", "Ga", "Ga", "Ga", "Ga", "N", "N", "N", "N", "Ga", "Ga", "Ga", "Ga", "Ga", "Ga", "Ga", "N", "Ga", "N", "N", "N", "Y", "Y", "Y", "N", "N", "N", "Y", "Y", "Y", "Y", "Y", "Y"], "cartesian_positions_angstrom": [[1.412, 1.618, -15.506], [1.365, 5.353, -15.478], [-1.632, 3.492, -15.484], [-0.742, 5.334, -13.968], [-0.641, 1.699, -13.871], [-2.8, 5.431, -12.895], [3.682, 1.486, -12.774], [0.154, 3.55, -12.618], [4.787, 2.769, -10.813], [3.218, 0.014, -10.788], [1.571, 2.752, -10.775], [0.024, 0.001, -10.653], [1.62, 4.61, -10.075], [-1.567, 4.603, -10.058], [-0.009, 1.828, -10.048], [3.155, 1.874, -10.014], [-1.576, 4.6, -8.101], [1.599, 4.601, -8.105], [-0.002, 1.846, -8.09], [3.191, 1.849, -8.087], [0.007, -0.002, -7.475], [0.012, 5.52, -7.463], [1.588, 2.77, -7.457], [-1.586, 2.767, -7.453], [0.002, 0.001, -5.514], [4.782, 2.764, -5.503], [0.002, 5.526, -5.509], [1.593, 2.764, -5.506], [1.596, 4.606, -4.87], [3.187, 1.844, -4.869], [-1.594, 4.606, -4.87], [-0.0, 1.841, -4.87], [1.594, 4.602, -2.917], [3.188, 1.841, -2.917], [-1.594, 4.602, -2.917], [0.0, 1.841, -2.917], [0.0, 0.0, -2.277], [4.783, 2.761, -2.277], [0.0, 5.522, -2.277], [1.594, 2.761, -2.277], [0.0, 0.0, -0.32], [4.783, 2.761, -0.32], [0.0, 5.522, -0.32], [1.594, 2.761, -0.32], [1.594, 4.602, 0.32], [3.188, 1.841, 0.32], [-1.594, 4.602, 0.32], [0.0, 1.841, 0.32], [1.594, 4.602, 2.277], [3.188, 1.841, 2.277], [-1.594, 4.602, 2.277], [0.0, 1.841, 2.277], [0.0, 0.0, 2.917], [4.783, 2.761, 2.917], [0.0, 5.522, 2.917], [1.594, 2.761, 2.917], [0.012, -0.032, 4.882], [4.774, 2.754, 4.847], [0.004, 5.534, 4.888], [1.548, 2.749, 4.858], [1.582, 4.59, 5.531], [3.168, 1.842, 5.581], [-1.561, 4.58, 5.543], [-0.037, 1.802, 5.505], [3.307, -1.189, 8.484], [0.093, 0.105, 7.991], [2.024, 2.442, 7.809], [1.759, 4.456, 7.449], [4.589, 2.369, 7.814], [-1.57, 4.403, 7.492], [0.117, 0.391, 9.872], [3.326, 2.316, 9.469], [-2.12, 4.102, 10.653], [1.301, 2.136, 10.644], [4.459, 0.646, 10.678], [2.284, 4.064, 12.259], [2.286, 0.473, 12.23], [-0.974, 2.276, 12.205], [0.149, 4.129, 13.28], [0.16, 0.439, 13.382], [3.336, 2.301, 13.45], [-1.845, 4.32, 16.583], [4.526, 0.659, 16.651], [1.304, 2.502, 16.62]]}}], "notes_on_the_results": {"notes": ["in cell 1 the two interfaces together hold much more N than the semiconductor's formula gives, as the search could add and remove atoms; a real contact with less N to draw on could have another barrier", "in its cell the two crystals have mixed, so the interface isn't abrupt: the barrier there is that of the mixed layer found, and not of the contact's own crystal and face, and the interface energy includes the heat of that reaction, as far as this thin cell and short search let it go", "the search could add or remove atoms at the chemical potentials given, as if from a reservoir, and the interface energy includes what that gained; had the two crystals been their only source, with pure elements left over, the same cells would give −2.41 J/m², or less if those elements reacted in turn"]}, "run_times": ["structure search with the learned potential PET-MAD (84 atoms): 552 s on 16 vCPUs (AMD EPYC).", "r²SCAN relaxation in our DFT code (84 atoms): 81 s on 16 vCPUs (AMD EPYC).", "r²SCAN single point in our DFT code (84 atoms): 302 s on 16 vCPUs (AMD EPYC)."]}